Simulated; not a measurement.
{"formula": "In2Sn", "space_group": "C2/m", "property": "Mössbauer parameters", "of": {"nucleus": "119Sn"}, "method": {"name": "r²SCAN", "program": "dft", "known_error": "In our tests its isomer shifts missed 27 measured ones by 0.12 mm/s on average, and its splittings were typically a quarter off, and too large for tin(II)."}, "notes": ["The parameters are for atoms at rest. Velocities are for the γ ray of 23.87 keV. The splitting has the sign of eQVzz, for the excited level's tabulated quadrupole moment Q of −132 mb (Stone, IAEA, INDC(NDS)-0833, 2021).", "The isomer shift is against CaSnO₃ or SnO₂, from the density at the nucleus by a straight line that is fitted to the measured shifts of 27 sites. How well it ranks similar crystals hasn't been tested.", "Spin–orbit coupling is left out, which can move the gradients at and beside In and Sn. In our tests it moved some heavy elements' by next to nothing, and Bi's in Bi₂Se₃ by over half.", "The remaining notes are on the crystal's structure and ground state.", "r²SCAN puts grey tin, the reference for Sn, about 0.1 eV per atom too far below white tin, the metal (against the real difference in Mehl et al., arXiv:2010.07168). So a metal's formation energy can be about 0.1 eV too high for each Sn atom, as our fit to measured intermetallics also finds, with a wide scatter. That changes its energy above the hull only where elemental Sn is a competing phase."], "caution": "The crystal's structure or ground state is in some doubt; see the notes after the results.", "structure": {"cell": {"a": 12.383, "b": 4.118, "c": 7.417, "beta": 119.82}, "sites": [["In", "4i", -0.0406, 0, 0.175], ["In", "4i", 0.3015, 0, 0.8319], ["Sn", "4i", 0.3772, 0, 0.4895]], "relaxed_in": "r²SCAN", "starting_structure": "a calculated one from the Alexandria database"}, "values": {"sites": {"Sn": {"isomer_shift_mm_per_s": 2.53, "quadrupole_splitting_mm_per_s": 0.46, "Vzz_1e21_V_per_m2": -5.37, "asymmetry": 0.51, "Vzz_axis": "at 56° to its shortest bond (to Sn)"}}}, "ground_state": {"method": "r²SCAN", "program": "dft", "energy_above_hull_meV_per_atom": 49, "magnetic_order": "none"}, "notes_on_the_results": {"notes": ["By Löwdin's projections, Sn's valence shell holds 1.47 s and 2.44 p electrons, of which the p orbital along the axis of Vzz holds 0.85 electrons, and the two across it 0.79 each on average. These counts move charge from anions to cations, so they compare only between sites with like neighbours, and to about 0.03 electron. In our tests an imbalance of under 0.2 electron followed the gradient poorly. In a few test crystals an s electron was worth about +3.6 mm/s of shift, and a p electron −0.4.", "The remaining notes are on the crystal's structure and ground state.", "The crystal's relaxation moved far from the starting structure."]}, "run_times": {"this_property": ["r²SCAN single point with electric field gradients, 2 runs (6 atoms): 17 s (1,323 k-points) and 20 s (2,520 k-points) on 16 vCPUs.", "r²SCAN single point (6 atoms, 560 k-points): 31 s on 4 vCPUs (Intel Xeon).", "Together these used 12 vCPU-minutes."]}}